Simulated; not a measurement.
{"formula": "AgIn2Ga9", "space_group": "P4/mmm", "property": "plasma frequency and Fermi velocity", "method": {"name": "r²SCAN", "program": "The DFT code and BoltzTraP2 26.3.1", "known_error": "In our tests on 28 metals, its plasma frequencies missed the measured ones by 13% in the median and were mostly too high, most of all in the magnets Fe and FeSn, at 1.7 and 2.6 times the measured."}, "notes": ["BoltzTraP2 interpolated the bands from 1467 irreducible k-points. The sums over the Fermi surface are at 300 K, without spin–orbit coupling. The plasma frequency is Drude's, unscreened. All electrons are taken to have one mean free path λ, which isn't calculated. Correlations that make electrons heavier are left out."], "caution": "The crystal's structure or ground state is in some doubt; see the notes after the results.", "values": {"plasma_frequency_eV": 8.1, "rms_fermi_velocity_1e5_m_per_s": 11.2, "resistivity_times_mean_free_path_1e-16_ohm_m2": 8.77, "lowest_plasma_frequency_eV": 6.79, "highest_plasma_frequency_eV": 8.68, "resistivity_times_mean_free_path_along_best_axis_1e-16_ohm_m2": 7.82, "resistivity_times_mean_free_path_along_worst_axis_1e-16_ohm_m2": 11.6}, "structure": {"cell": {"a": 3.925, "c": 15.332}, "sites": [["Ag", "1a", 0, 0, 0], ["In", "2g", 0, 0, 0.3479], ["Ga", "1c", 0.5, 0.5, 0], ["Ga", "2e", 0, 0.5, 0.5], ["Ga", "2h", 0.5, 0.5, 0.2709], ["Ga", "4i", 0, 0.5, 0.1424]], "relaxed_in": "r²SCAN", "starting_structure": "a calculated one from the Alexandria database"}, "ground_state": {"method": "r²SCAN", "program": "dft", "energy_above_hull_meV_per_atom": 137, "magnetic_order": "none"}, "notes_on_the_results": {"notes": ["The plasma frequency is 8.68 eV in the ab plane and 6.79 along c, with a root mean square of 8.10. On their own k-mesh, these sums have 0.40 states per eV and atom at the Fermi level.", "The resistivity times λ is 7.82 × 10⁻¹⁶ Ω m² in the ab plane and 11.6 along c, with a harmonic mean of 8.77.", "The remaining notes are on the crystal's structure and ground state.", "The crystal's relaxation moved far from the starting structure."]}, "run_times": {"this_property": ["r²SCAN single point with band energies (12 atoms, 196 k-points, bands at 44 k-points): 18 s on 4 vCPUs (AMD EPYC).", "r²SCAN single point with band energies, 8 runs (12 atoms, 196 k-points): from 13 s (bands at 225 k-points) to 53 s (bands at 1,467 k-points) on 16 vCPUs (AMD EPYC), summing to 3.4 min.", "BoltzTraP2, band interpolation and Boltzmann transport, 5 runs (12 atoms, 11 bands): from 14 s (44 irreducible k-points) to 46 s (1,467 irreducible k-points) on 4 vCPUs (AMD EPYC), summing to 1.9 min.", "Together these used 63 vCPU-minutes."]}}